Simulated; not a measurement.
{"formula": "C15H14BrMnN2O3S", "space_group": "P-1", "property": "refractive index and optical absorption", "method": {"name": "r²SCAN+rVV10 by independent particles, moved to HSE06's gap, without excitons, local fields, phonons or spin–orbit coupling", "program": "dft", "known_error": "In our tests on three crystals of molecules or rare-gas atoms the refractive index was 6 to 9% too high, partly because their relaxed cells are denser than the measured ones."}, "notes": ["The onsets rest on HSE06's gap, which is too narrow in such crystals, and leave out excitons, which lower a real edge and so take back much of that error, or reverse it. In our two tests, that gap lay 0.3 and 0.4 eV above the measured edge of absorption.", "Coordinates of k are in the reciprocal axes of the conventional cell.", "The remaining notes are on the crystal's structure and ground state.", "In a crystal of molecules, the gap in r²SCAN+rVV10 was typically 35 to 45% narrower than by G₀W₀ in our tests."], "structure": {"cell": {"a": 6.482, "b": 7.658, "c": 16.648, "alpha": 84.52, "beta": 87.72, "gamma": 71.76}, "sites": [["N", "2i", 0.0153, 0.3677, 0.3594], ["N", "2i", 0.2698, 0.4259, 0.2361], ["H", "2i", 0.0515, 0.7022, 0.2244], ["H", "2i", 0.0232, 0.8017, 0.5405], ["H", "2i", 0.0516, 0.4723, 0.8033], ["H", "2i", 0.1969, 0.9447, 0.9505], ["H", "2i", 0.2298, 0.3305, 0.1261], ["H", "2i", 0.2292, 0.1764, 0.6737], ["H", "2i", 0.3015, 0.5574, 0.4754], ["H", "2i", 0.371, 0.5213, 0.3375], ["H", "2i", 0.3232, 0.4459, 0.8911], ["H", "2i", 0.4083, 0.2337, 0.5418], ["H", "2i", 0.4219, 0.6323, 0.2437], ["H", "2i", 0.3999, 0.156, 0.9971], ["H", "2i", 0.5023, 0.2992, 0.1519], ["H", "2i", 0.4146, 0.598, 0.7267], ["Mn", "2i", 0.2493, 0.1737, 0.3015], ["C", "2i", 0.0497, 0.5605, 0.2403], ["C", "2i", 0.0458, 0.4598, 0.6778], ["C", "2i", 0.0769, 0.6625, 0.5692], ["C", "2i", 0.1979, 0.9819, 0.356], ["C", "2i", 0.1945, 0.3134, 0.6432], ["C", "2i", 0.2327, 0.5242, 0.5329], ["C", "2i", 0.2717, 0.8346, 0.9957], ["C", "2i", 0.2914, 0.3457, 0.57], ["C", "2i", 0.3383, 0.3965, 0.1498], ["C", "2i", 0.3443, 0.5632, 0.097], ["C", "2i", 0.4223, 0.5, 0.2752], ["C", "2i", 0.4358, 0.0252, 0.2361], ["C", "2i", 0.4571, 0.1539, 0.3702], ["C", "2i", 0.4799, 0.7785, 0.0238], ["C", "2i", 0.4792, 0.3761, 0.9188], ["O", "2i", 0.1661, 0.8566, 0.3927], ["O", "2i", 0.4055, 0.8754, 0.5831], ["O", "2i", 0.4472, 0.0721, 0.8059], ["S", "2i", 0.1267, 0.6978, 0.0394], ["Br", "2i", 0.0439, 0.8423, 0.7932]], "relaxed_in": "r²SCAN+rVV10", "starting_structure": "a measured one from the Crystallography Open Database"}, "values": {"refractive_index_at_long_wavelengths": 1.86, "electronic_permittivity": 3.45, "refractive_index_at_589_nm": 1.92, "refractive_index_at_589_nm_by_polarisation": {"at 39° from b": 1.85, "nearly perpendicular to the bc plane": 1.93, "at 45° from c": 1.96}, "birefringence_at_long_wavelengths": 0.109, "birefringence_at_589_nm": 0.112, "abbe_number": 20, "onset_of_direct_absorption_at_1_per_μm_eV": 3.69, "onset_above_band_gap_eV": 0.04, "onset_of_direct_absorption_at_10_per_μm_eV": 3.95, "direct_absorption_at_589_nm_per_μm": 0, "efficiency_of_an_ideal_solar_cell_0.5_μm_thick_by_direct_absorption_percent": 0.6}, "ground_state": {"method": "r²SCAN+rVV10", "program": "dft", "energy_above_hull_meV_per_atom": 259, "magnetic_order": "none"}, "notes_on_the_results": {"notes": ["Every transition is moved up by 0.85 eV, which makes the least direct gap 3.66 eV, as in HSE06. That is also its band gap.", "The transition across r²SCAN+rVV10's least direct gap, at the zone-boundary point k = (0, 0.5, 0), is weak: its Kane energy 2|p|²/m is 0.02 eV, as a mean over polarisations. The first transition at that point whose mean Kane energy is 1 eV or more lies 1.78 eV higher.", "Some polarisation reaches 1 per μm at 3.67 eV, and at 3.93 eV all of them do, a spread of 0.26 eV. The first polarisation lies at 47° from c and the last at 37° from c, 84° apart.", "Up to 11 eV, the mean ε₂, smoothed by 0.1 eV, has peaks of 0.80 at 3.9 eV, 3.9 at 5.5 eV, 5.3 at 6.1 eV and 2.6 at 7.5 eV.", "The remaining notes are on the crystal's structure and ground state.", "Its volume ends 7% smaller than in the measured structure from which it began. The calculation leaves out thermal and zero-point expansion."]}, "run_times": {"this_property": ["HSE06 single point with band energies (74 atoms, 12 k-points, bands at 6 k-points): 42 s on 32 vCPUs (Intel Xeon).", "r²SCAN+rVV10 single point with independent-particle optics (74 atoms, 24 k-points, 12-point k-mesh for the optics, 325 bands, k·p interpolation between the k-points): 85 s on 16 vCPUs (Intel Xeon).", "r²SCAN+rVV10 single point with independent-particle optics (74 atoms, 24 k-points, 1 k-point for the optics, 115 empty bands): 48 s on 16 vCPUs (AMD EPYC).", "Together these used 58 vCPU-minutes."]}}